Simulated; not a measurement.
{"property": "core-level binding energies and their shifts (XPS)", "surface": "Ru(0001), with a quarter layer of O in hcp hollows (2×2)", "species": "SOCl2 (thionyl chloride), adsorbed whole. Its O is bonded to 1 Ru of the surface.", "structure_from": "r²SCAN+rVV10 in our DFT code relaxed it, after a search with a learned potential. It's the lowest structure found in which the adsorbate stays whole, but the search also met a lower product of a reaction. In that functional it lies at -0.94 eV from the clean slab and the free adsorbate.", "series": ["Core levels after adsorption of chlorinating gases on Ru(0001), with a quarter layer of O in hcp hollows (2×2), changing the gas", "Core levels after adsorption of compounds of S on Ru(0001), with a quarter layer of O in hcp hollows (2×2), changing the ligands", "Core levels after adsorption of SOCl2 on the metals, nitrides and oxides that meet in selective deposition, changing the surface", "Core levels after adsorption of SOCl2 on Ru(0001), changing how the surface is ended"], "slab": "The slab was cut from the bulk crystal, with 4 atomic layers. The lowest 2 are held at the bulk's places. Here its cell has 64 Ru, 5 O, S and 2 Cl in all, on 1.01 nm², which makes 0.99 of the added species per nm².", "definition": "A binding energy is the energy that takes one electron out of that atom's core shell, with the other electrons relaxed and the nuclei held, as in the main line of an X-ray photoelectron spectrum (XPS). It counts from the Fermi level. For a shift from a gas, the clean face's work function is added. A shift is this line less the other, so that a positive one is a higher binding energy. Its initial-state part is the change in the depth of the shell's Kohn–Sham level without a hole, and its final-state part is the rest, which is negative where the hole is better screened. Satellites, multiplets and vibrations are left out.", "method": "Plane-wave PAW DFT in VASP 6.6.1, in r²SCAN, RPBE and PBEsol, all on that one structure, with a cutoff of 450 eV, real-space projectors, Gaussian smearing of 0.15 eV, a shifted 3×3 mesh, and the Coulomb kernel cut off across the vacuum. The PAW files are Ru, O, S_GW and Cl_GW. Each energy is the difference of two self-consistent total energies, with and without the hole (ΔSCF). The hole is spherical and has no spin, and the rest of the core is frozen. The runs have no spin. The electron goes to the Fermi level. Our own classical correction, for a charge and its mirror image with the calculated dipole, takes out the repulsion of the hole's periodic images. Charges are Bader's, from critic2, and count the hole's own. They're only a rough guide to a shift, since a hole makes its atom's basin swell, and the border between two atoms of one element moves easily. So a species' gain of Bader electrons overstates what the hole draws from the slab, most of all where its atom is bonded to the surface. A bond here is a distance within about 0.4 Å of the sum of two covalent radii.", "scale": "The calculation gives only differences, so each functional is made to match one measured line of each element, which no shift depends on: O 1s at 539.9 eV in H2O gas (as given by Ozaki et al., 2016); Cl 2p3/2 at 207.39 eV in HCl gas (as given by Beach, 1985); S 2p3/2 at 170.2 eV in H2S gas (as given by Jolly, 1980); Ru 3d5/2 at 280 eV from the Fermi level in ruthenium (as given by the X-Ray Data Booklet).", "known_errors": "Our lab check was on faces of metals, clean and with atoms or small molecules. r²SCAN missed 19 measured shifts of the substrate's own top atoms by 0.07 eV on average, or 20% of their mean size (RPBE by 0.06 eV and PBEsol by 0.06 eV), and by 0.1 at most, and had the right sign in 15 of the 15 of 0.2 eV or more. It missed 34 binding energies by 0.20 eV on average, or 0.05% (RPBE by 0.26 eV and PBEsol by 0.27 eV), and by 0.7 at most. In a change of those from one species or surface to another it missed by 0.29 eV, or 23% of the changes' mean size. That met our own marks. On the molecules by which we chose the PAW files, r²SCAN's shifts differed on average from those of all-electron PySCF, whose whole core relaxes, by 0.03 eV for O (2%; 8 molecules; 0.05 eV in the final-state part alone), 0.09 eV for Cl (3%; 7 molecules; 0.03 eV in the final-state part alone), 0.29 eV for S (6%; 6 molecules; 0.05 eV in the final-state part alone) and 0.34 eV for Ru (5%; 3 molecules; 0.07 eV in the final-state part alone). In tests on Al, Cu or Ru, a line moved by 0.02 eV on average and 0.07 at most with the holes twice as far apart, at the same coverage (6 holes, in PBEsol); by 0.01 eV on average and 0.02 at most with a finer k-mesh (6 holes, in PBEsol); by 0.04 eV on average and 0.14 at most with a cutoff of 600 eV and exact projectors (6 holes, in r²SCAN). At the top of a tall species the holes' distance moved one by 0.11 eV. No thicker slab of a metal was tested. No shift of a surface species from a free molecule was checked against measurements, and such a one also has the error of the face's vacuum level. The lines are for this coverage, and include the field of the species in the other cells. In three PBEsol tests outside metals, a quarter of the coverage moved a line by 0.14 to 0.37 eV, or 14 to 27% of the species' change to the vacuum level. A line also depends on its structure: bonds 0.02 Å shorter moved one molecule's Hf 4f by 0.22 eV.", "substrate": {"about": "Its own lines are of a hole in a supercell of 96 atoms of the bulk crystal, at the slab's calculated lattice. The scales' crystals have lattices of their own, so even a pure metal's line can differ a little from the one that sets its scale.", "binding_energy_eV": {"Ru 3d5/2": {"r²SCAN": 279.99, "RPBE": 280.0, "PBEsol": 279.99}}, "clean_face's_work_function_eV": {"r²SCAN": 5.21, "RPBE": 5.02, "PBEsol": 5.3}, "work_function_with_the_species_in_r²SCAN_eV": 5.09}, "lines": [{"line": "O 1s", "atom": "O1", "which_is": "O in SOCl2, bonded to S, and to Ru of the surface", "atoms_like_it_with_itself": 1, "bond_lengths_ang": {"S": [1.48], "surface Ru": [2.22]}, "height_over_the_clean_face's_outermost_heavy_atom_ang": 1.0, "binding_energy_eV": {"r²SCAN": 531.81, "RPBE": 531.71, "PBEsol": 531.84}, "shifts": [{"from": "free SOCl2's O bonded to S", "eV": {"r²SCAN": -2.12, "RPBE": -2.28, "PBEsol": -2.06}, "initial-state_part_in_r²SCAN_eV": 0.7, "final-state_part_in_r²SCAN_eV": -2.82}], "in_r²SCAN": {"bader_charge_without_and_with_the_hole_e": [-1.21, -0.77], "species'_gain_of_bader_electrons_with_the_hole": 0.72, "correction_for_the_hole's_images_already_included_eV": -0.01}}, {"line": "Cl 2p3/2", "atom": "Cl2", "which_is": "Cl in SOCl2, bonded to S", "atoms_like_it_with_itself": 2, "bond_lengths_ang": {"S": [2.1]}, "height_over_the_clean_face's_outermost_heavy_atom_ang": 3.2, "binding_energy_eV": {"r²SCAN": 198.25, "RPBE": 198.27, "PBEsol": 198.29}, "shifts": [{"from": "free SOCl2's Cl bonded to S", "eV": {"r²SCAN": -2.97, "RPBE": -3.03, "PBEsol": -2.83}, "initial-state_part_in_r²SCAN_eV": 0.16, "final-state_part_in_r²SCAN_eV": -3.13}], "in_r²SCAN": {"bader_charge_without_and_with_the_hole_e": [-0.24, 0.1], "species'_gain_of_bader_electrons_with_the_hole": 0.9, "range_of_the_like_atoms'_initial-state_shifts_from_this_one_eV": [0.0, 0.23], "correction_for_the_hole's_images_already_included_eV": -0.02}}, {"line": "S 2p3/2", "atom": "S3", "which_is": "S in SOCl2, bonded to O and 2 Cl", "atoms_like_it_with_itself": 1, "bond_lengths_ang": {"O": [1.48], "Cl": [2.08, 2.1]}, "height_over_the_clean_face's_outermost_heavy_atom_ang": 1.6, "binding_energy_eV": {"r²SCAN": 165.72, "RPBE": 165.53, "PBEsol": 165.58}, "shifts": [{"from": "free SOCl2's S bonded to O and 2 Cl", "eV": {"r²SCAN": -3.46, "RPBE": -3.53, "PBEsol": -3.28}, "initial-state_part_in_r²SCAN_eV": 0.45, "final-state_part_in_r²SCAN_eV": -3.91}], "in_r²SCAN": {"bader_charge_without_and_with_the_hole_e": [1.56, 1.05], "species'_gain_of_bader_electrons_with_the_hole": 1.05, "correction_for_the_hole's_images_already_included_eV": 0.0}}, {"line": "Ru 3d5/2", "atom": "Ru4", "which_is": "surface Ru bonded to 9 Ru, and to O of the species", "atoms_like_it_with_itself": 1, "bond_lengths_ang": {"Ru": "2.57 to 2.72", "species O": [2.22]}, "height_over_the_clean_face's_outermost_heavy_atom_ang": -1.2, "binding_energy_eV": {"r²SCAN": 279.67, "RPBE": 279.7, "PBEsol": 279.73}, "shifts": [{"from": "the substrate's own line", "eV": {"r²SCAN": -0.32, "RPBE": -0.3, "PBEsol": -0.26}, "initial-state_part_in_r²SCAN_eV": -0.27, "final-state_part_in_r²SCAN_eV": -0.05}], "in_r²SCAN": {"bader_charge_without_and_with_the_hole_e": [0.14, -0.15], "correction_for_the_hole's_images_already_included_eV": 0.0}}], "agreement_of_the_functionals": {"shifts_whose_sign_they_agree_on": 4, "shifts_whose_sign_they_disagree_on": 0, "their_mean_span": "0.18 eV, or 8% of the shifts' mean size"}, "clean_face's_top_atoms'_binding_energies_in_r²SCAN_eV": ["O bonded to 3 Ru, 0.0 Å deep: 530.12", "Ru bonded to O and 9 Ru, 1.1 Å deep: 280.10", "Ru bonded to 9 Ru, 1.2 Å deep: 279.49", "Ru bonded to 12 Ru, 3.2 Å deep: 280.20"], "structure": {"about": "In Å, with z along the outward normal. The atoms with lines are numbered, and the rest of the species and the slab's nearest atoms follow.", "cell_ang": [[10.788, 0.0, 0.0], [-5.394, 9.343, 0.0], [0.0, 0.0, 21.0]], "atoms": ["O1 0.00 0.00 0.00", "Cl2 -1.42 -1.10 2.17", "S3 -1.32 0.31 0.61", "Ru4 0.03 0.02 -2.22", "Cl -1.04 2.03 1.73", "Ru 0.04 -1.57 -4.24", "Ru 1.41 0.80 -4.24", "Ru -1.34 0.81 -4.25", "Ru -1.23 -2.39 -2.17", "Ru -2.67 0.10 -2.15", "Ru 1.31 -2.37 -2.16", "Ru -1.39 2.32 -2.16", "Ru 1.48 2.31 -2.16", "Ru 2.75 0.10 -2.16", "O -2.64 -1.58 -1.02", "O 0.05 3.13 -1.04", "O 2.74 -1.54 -1.03"]}, "run_times": ["the ground state of a slab in VASP, in PBEsol and then RPBE and then r²SCAN (72 atoms): 1,019 s on 16 vCPUs (AMD EPYC).", "a core hole of a slab in VASP, in PBEsol and then RPBE and then r²SCAN, 4 runs (72 atoms): 1,463 to 2,205 s each on 16 vCPUs (AMD EPYC, Intel Xeon)."]}